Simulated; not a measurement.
{"title": "HBr splitting its H–Br bond, from starts over GaBr₂ and O, on bare β-Ga₂O₃(010) (after 2 HBr)", "sort": "a cation's further halogenation", "process": "chemical etching, by neutral molecules or atoms in a vacuum, with no ions, light or solvent", "equation": "*GaBr₂ + HBr(g) → *GaBr₂–Br + H (on 1 O)", "notation": "A star marks an atom that is bound to the rest of the solid, a dot a dangling bond, and (g) one molecule or atom in the gas. A cation is written with every halogen that touches it, shared ones included, and without its other anions, so that isn't its valence.", "surface": "bare β-Ga₂O₃(010). The surface had already been through *Ga + *O + HBr(g) → *Ga–Br + *O–H. Then came *GaBr + *O + HBr(g) → *GaBr–Br + *O–H. Each earlier step gave the lowest such product that a search found, whatever its barrier.", "molecules": ["HBr, hydrogen bromide"], "series": [{"series": "A molecule parts over two of the surface's atoms (the etchant: HBr; the proton's relay: none; the earlier steps: 2 × HBr on one cation; the atoms to which its halves are drawn: a cation and O)", "what_changes": "the surface and its site", "here": "bare β-Ga₂O₃(010); Ga and O"}, {"series": "A molecule parts over two of the surface's atoms (the etchant: HBr; the proton's relay: none; the surface: bare β-Ga₂O₃(010); the atoms to which its halves are drawn: Ga and O; the earlier steps' gas: HBr)", "what_changes": "the number of earlier steps on that atom", "here": "2"}, {"series": "A molecule parts over two of the surface's atoms (the etchant: HX; the proton's relay: none; the surface: bare β-Ga₂O₃(010); the earlier steps: 2 × HX on one Ga; the atoms to which its halves are drawn: Ga and O)", "what_changes": "the halogen X", "here": "Br"}], "method": {"slab": "The slab was cut from the bulk crystal, with 6 planes, of which the lowest 2 are held. Its back is bare and relaxed. For this record DFT relaxed all but the 40 held atoms of the slab's 124 (Ga₄₈H₂O₇₂Br₂), in a periodic cell of 11.59 by 12.21 Å at 104° (1.37 nm²) that is 25 Å high. The cell's sides and the held atoms' places were set beforehand, with our DFT code, another plane-wave PAW code.", "dft": "Plane-wave PAW DFT in VASP 6.6.1, with a cutoff of 500 eV, the Γ point alone, Gaussian smearing of 0.01 eV and a dipole correction. Each gas is one molecule in a box, at the same cutoff. The PAW datasets are VASP's Br_GW, Ga_d, H_GW and O_GW_new, whose projectors are applied in real space on slabs. Structures were converged on r²SCAN+rVV10's own forces, to 0.03 eV/Å unless a doubt says otherwise, by our optimiser, in which a learned potential only chooses the next point. Each energy is then a single point from a fresh start, with its total moment held at a whole number. Where a closed shell on a slab had orbitals that polarise easily, or a narrow gap, a start with opposed moments was tried too, and a triplet if that won, if the gap was narrow or, in r²SCAN+rVV10, if one atom had filled and empty levels close together. A molecule with a small gap was tried at other total moments. Other methods began from r²SCAN+rVV10's moments, and on a slab kept an open shell's total. The lowest state is given, and that search can miss a lower one. The values in HSE06-D3(BJ), rev-vdW-DF2 and RPBE are such single points on r²SCAN+rVV10's structures, and not those methods' own minima or saddles. RPBE has no dispersion term, so can put a state that dispersion binds, as it does a large adsorbed molecule, far too high. Short launches in RPBE start each run, seed its spins, and print the charges of r²SCAN+rVV10's orbitals, which they then hold still. Their energies and forces, of which VASP can warn, aren't used. HSE06's exact exchange is on VASP's coarser grid (PRECFOCK = Fast), which by an estimate puts about 1% of such cases off by 0.02 to 0.05 eV, or over 10% of a small value.", "search": "Paths were searched with the potential PET-MAD (PET-MAD-S 1.6, learned from r²SCAN without spin), with D3(BJ) added. From 2 choices of reacting atoms it relaxed 240 poses with the bonds half made, tried to climb from 17 of them to saddles, and drove the bonds from 78 other starts, and found 0 paths. One of the lowest paths was then tried in DFT. A path, or another reaction altogether, may exist. Beside those counts, a second search from 30 new starts, with another learned potential, offered DFT one further path.", "zero_point_terms": "They are harmonic, from the vibrations of 8 atoms at and around the reacting bonds, with all the others held. DFT's are from central differences of 0.03 Å, which soften the turning of an X–H, so that a free H₂'s or HF's reads up to about 200i cm⁻¹. "}, "known_errors": ["This sort of step hasn't been checked against measurements. Where 17 saddles from the same search were set against experiments, mostly for small molecules on silicon and metals, r²SCAN+rVV10's energy from the gas was off by 0.38 eV on average (70% of their mean size), and too low in 16. These checks, and any counts of repeated searches, are from calculations in our DFT code, another code. The quickest 26 of 28 steps that were searched afresh in both codes had the same sort of outcome, though in one a search found only a part of the path. Their r²SCAN+rVV10 barriers and other energies differed by a mean 0.018 eV (under 2%), and by at most 0.05 eV but for two reaction energies (0.13 and 0.28 eV), whose searches probably found different products. The other 2 weren't compared.", "In a random 44 steps with a whole barrier, a harder search from another seed moved that by a mean 0.04 eV (3%), and lowered no highest saddle by over 0.05 eV, but in two it found only a barrier 0.3 or 0.5 eV (5 or 48%) higher. Of eight with a partial or stray path, it lowered one by 1.05 eV (75% of those barriers' mean). Of 11 with no barrier, it gave a saddle in one. ", "Energies are electronic ones, extrapolated to no smearing, with no zero-point, thermal or entropy terms and no spin–orbit coupling. They hold for this slab and coverage, and the slab's size wasn't varied for this case.", "A surface that earlier steps prepared may not be in its lowest form. "], "doubts": ["Some of these results are doubtful; see the notes after them."], "reacting_bonds": {"mechanism_searched": "The molecule's Br goes to Ga. Its H is drawn towards O, but may end elsewhere.", "where_the_product's_search_began": "over two bonded atoms", "bonds_to_form": ["Ga105–Br125"], "bonds_to_break": ["Br125–H126"], "pairs_that_the_search_drew_together": ["O119–H126"], "bonds_free_to_break_or_stay": ["Ga105–O119"]}, "outcome": "No path for this step was found, so the barrier is unknown. The search ended thus: “It reacted in another way first.” The product is the lowest that a separate search with the potential found, relaxed by DFT.", "values": [{"quantity": "barrier", "definition": "No path was found.", "eV": null}, {"quantity": "adsorption energy", "definition": "The energy of the adsorbed complex less that of the reactants apart. It's negative where the gas binds, before it reacts. Only places near the reacting sites were searched.", "eV": {"r²SCAN+rVV10": -0.41, "HSE06-D3(BJ)": -0.41, "rev-vdW-DF2": -0.34, "RPBE": 0.13}, "agreement": "The slab's 3 methods with dispersion agree on the sign, and span 0.07 eV, or 17% of r²SCAN+rVV10's value. RPBE, without dispersion, has the opposite sign to r²SCAN+rVV10.", "zero_point_term_to_add_eV": {"r²SCAN+rVV10": 0.04}}, {"quantity": "reaction energy, with further reactions", "definition": "The energy of the surface after the step less that of the reactants apart. It's negative where the step releases energy. It isn't that of the equation as written, since other bonds have changed too (in the surface after the step, Ga105–Br121 parted).", "eV": {"r²SCAN+rVV10": -1.96, "HSE06-D3(BJ)": -1.91, "rev-vdW-DF2": -1.78, "RPBE": -1.06}, "agreement": "The slab's 3 methods with dispersion agree on the sign, and span 0.18 eV, or 9% of r²SCAN+rVV10's value. RPBE, without dispersion, has the same sign as r²SCAN+rVV10.", "zero_point_term_to_add_eV": {"r²SCAN+rVV10": 0.15}}], "states": {"about": "All of these are r²SCAN+rVV10's, unless a key names another method. An atom's number is its place in the cell, and a bonded neighbour is any atom within about 1.3 times the sum of the covalent radii, which at a saddle can be a mere contact. Energies count from the surface before the step, with any arriving gas far away. Stiff vibrations are the harmonic ones above 1300 cm⁻¹, of the atoms around the reacting bonds alone. A slab's gap and edges are those of the whole thin slab at its k-points, surface states and underside included, so they aren't the material's own. Where a molecule has no bound empty level, its LUMO is a state of its box. The dipole is the whole cell's, and is positive where its positive end is on top. Bader's charges are from VASP's smooth valence density, in basins that critic2 found, and in tests lay up to 0.23 e from those of our DFT code (about 6% of Si's, and 10% of H's). ", "in_order": [{"state": "the surface before the step", "is": "a minimum", "lengths_Å": {"Ga105–O119": 1.79}, "bonded_neighbours_Å": {"Ga105": "O119 1.79, O117 1.88, Br123 2.27, Br121 2.45", "O119": "Ga105 1.79, Ga81 1.80"}, "bader_charges_e": {"Ga105": 1.65, "O119": -1.25}, "gap_eV": {"r²SCAN+rVV10": 1.9, "HSE06-D3(BJ)": 3.08}, "band_edges_from_the_vacuum_eV": {"r²SCAN+rVV10": {"highest_filled": -6.45, "lowest_empty": -4.55}, "HSE06-D3(BJ)": {"highest_filled": -7.26, "lowest_empty": -4.18}}, "dipole_e_Å": -0.04, "angles_deg": {"Ga105–O119–Ga81": 121}}, {"state": "the arriving gas", "is": "a molecule of HBr", "lengths_Å": {"Br125–H126": 1.42}, "stiff_vibrations_per_cm": [2650], "bonded_neighbours_Å": {"Br125": "H126 1.42", "H126": "Br125 1.42"}, "bader_charges_e": {"Br125": -0.13, "H126": 0.13}, "homo_lumo_gap_eV": {"r²SCAN+rVV10": 6.77, "HSE06-D3(BJ)": 7.31}}, {"state": "the adsorbed complex", "is": "a minimum off the path, the lowest that was found with the gas whole, which may lie at another site", "energy_eV": -0.41, "lengths_Å": {"Br125–H126": 1.43, "Br125–Ga106": 2.84, "Br125–O120": 2.89}, "stiff_vibrations_per_cm": [2594], "bonded_neighbours_Å": {"Ga106": "O120 1.80, O114 1.90, O92 1.91, O96 1.94, Br125 2.84", "O120": "Ga106 1.80, Ga82 1.80", "Br125": "H126 1.43, Ga106 2.84", "H126": "Br125 1.43"}, "bader_charges_e": {"Ga106": 1.87, "O120": -1.22, "Br125": -0.07, "H126": 0.13, "sum over the atoms from the gas": 0.07}, "gap_eV": {"r²SCAN+rVV10": 1.91, "HSE06-D3(BJ)": 3.09}, "dipole_e_Å": 0.19, "other_bonds_since_the_reactants": "Ga106–Br125 formed"}, {"state": "the surface after the step", "is": "a minimum", "energy_eV": -1.96, "lengths_Å": {"Ga105–Br125": 2.33, "Br125–H126": 3.7, "O119–H126": 1.02, "Ga105–O119": 1.88}, "stiff_vibrations_per_cm": [2780], "bonded_neighbours_Å": {"Ga105": "O117 1.86, O119 1.88, Br123 2.28, Br125 2.33", "O119": "H126 1.02, Ga81 1.85, Ga105 1.88", "Br125": "Ga105 2.33", "H126": "O119 1.02"}, "bader_charges_e": {"Ga105": 1.65, "O119": -1.33, "Br125": -0.52, "H126": 0.69, "sum over the atoms from the gas": 0.17}, "gap_eV": {"r²SCAN+rVV10": 1.84, "HSE06-D3(BJ)": 2.98}, "band_edges_from_the_vacuum_eV": {"r²SCAN+rVV10": {"highest_filled": -6.62, "lowest_empty": -4.78}, "HSE06-D3(BJ)": {"highest_filled": -7.4, "lowest_empty": -4.42}}, "dipole_e_Å": -0.17, "other_bonds_since_the_reactants": "Ga102–O112 formed, and Ga105–Br121 parted"}]}, "structures": {"about": "Positions in Å of the reacting groups and the atoms that hold them, with the vacuum along +z. The minima and saddles are r²SCAN+rVV10's. The slab is periodic in its plane, so two bonded atoms may be printed a cell apart.", "the surface before the step": "Ga81 3.00 6.97 12.33; Ga105 1.70 5.65 14.85; O117 0.22 5.92 13.72; O119 3.12 5.93 13.79; Br121 1.02 7.76 15.91; Br123 1.80 3.86 16.25", "the surface after the step": "Ga81 2.93 7.10 12.27; Ga105 1.71 5.77 14.98; O117 0.30 6.00 13.79; O119 3.13 6.04 13.78; Br121 -1.89 8.13 15.40; Br123 2.00 3.82 16.13; Br125 1.70 7.83 16.05; H126 4.12 5.93 13.99"}, "notes_on_the_results": {"doubts": ["By the surface after the step, Ga102–O112 formed, and Ga105–Br121 parted too. The search didn't ask for that, and the energies include it.", "One of the potential's lowest adsorbed complexes reacted as DFT relaxed it, by this step or another, so there may be a way with no barrier."]}, "run_times": ["search for the lowest product with the learned potential PET-MAD and D3(BJ), 3 runs (122 to 126 atoms): 274 to 457 s each on 16 vCPUs (AMD EPYC, Intel Xeon).", "r²SCAN+rVV10 relaxation in VASP, with the learned potential PET-MAD choosing the steps, 12 runs (120 to 126 atoms): 835 to 4,785 s each on 32 vCPUs (AMD EPYC, Intel Xeon).", "r²SCAN+rVV10 single point in VASP, after a rough start in RPBE, 12 runs (120 to 126 atoms): 557 to 884 s each on 32 vCPUs (AMD EPYC, Intel Xeon).", "r²SCAN+rVV10 relaxation of a molecule in VASP, with the learned potential PET-MAD choosing the steps (2 atoms): 61 s on 8 vCPUs (AMD EPYC).", "r²SCAN+rVV10 single point of a molecule in VASP, after a rough start in RPBE (2 atoms): 95 s on 8 vCPUs (AMD EPYC).", "relaxations with the learned potential PET-MAD and D3(BJ) (124 atoms): 269 s on 8 vCPUs (AMD EPYC).", "search for the step's paths with the learned potential PET-MAD and D3(BJ), 2 runs (126 atoms): 3,195 to 7,839 s each on 16 vCPUs (AMD EPYC).", "starts for a second search with the learned potential PET-MAD and D3(BJ), 2 runs (126 atoms): 220 to 293 s each on 8 vCPUs (AMD EPYC, Intel Xeon).", "searches for saddles and their ends with a learned potential, and not DFT, 2 runs (126 atoms): 39 to 40 s each on one shared H100.", "single points on a second search's paths with the learned potential PET-MAD and D3(BJ), 2 runs (126 atoms): 125 s each on 4 vCPUs (AMD EPYC).", "r²SCAN+rVV10 search for saddles and their ends in VASP, with the learned potential PET-MAD choosing the steps, 2 runs (126 atoms): 6,855 to 8,111 s each on 32 vCPUs (AMD EPYC, Intel Xeon).", "rev-vdW-DF2 single point of a molecule in VASP, after a rough start in RPBE (2 atoms): 32 s on 8 vCPUs (AMD EPYC).", "RPBE single point of a molecule in VASP, after a rough start in RPBE (2 atoms): 15 s on 8 vCPUs (AMD EPYC).", "HSE06-D3(BJ) single point of a molecule in VASP, after a rough start in RPBE (2 atoms): 23 s on 8 vCPUs (AMD EPYC).", "rev-vdW-DF2 single point in VASP, after a rough start in RPBE, 3 runs (124 to 126 atoms): 519 to 2,275 s each on 16 vCPUs (Intel Xeon).", "RPBE single point in VASP, after a rough start in RPBE, 3 runs (124 to 126 atoms): 314 to 941 s each on 16 vCPUs (AMD EPYC).", "HSE06-D3(BJ) single point in VASP, after a rough start in RPBE, 3 runs (124 to 126 atoms): 1,249 to 2,387 s each on 32 vCPUs (AMD EPYC, Intel Xeon).", "r²SCAN+rVV10 force constants by finite differences in VASP, 3 runs (124 to 126 atoms): 6,317 to 14,834 s each on 32 vCPUs (AMD EPYC, Intel Xeon).", "r²SCAN+rVV10 force constants by finite differences in VASP (2 atoms): 238 s on 8 vCPUs (AMD EPYC)."]}